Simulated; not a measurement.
{"formula": "CaV2O5", "space_group": "Cmcm", "property": "altermagnetism and spin splitting", "method": {"name": "r²SCAN+U (U = 1 eV on V)", "program": "dft", "known_error": "Its classing of a given order agreed with a second analysis for all 137 antiferromagnets in our tests, and r²SCAN overstated the largest splitting by 40% in the one metal that we set against photoemission (Yang et al., arXiv:2405.12575)."}, "notes": ["These values belong to the calculated collinear order, which may well not be the real one, and another order would have others.", "A mean splitting is over a k-mesh with points where symmetry allows no splitting, which in our tests made it typically 5% too low, and can hide most of a small one.", "The remaining notes are on the crystal's structure and ground state.", "r²SCAN+U can choose the wrong magnetic order, or give one to a crystal that really has none.", "A U can give moments to a compound with one d electron that really has none, as it does the metal SrVO₃, and VO₂, whose ions really pair."], "caution": "Some of these results are doubtful; see the notes after them.", "structure": {"cell": {"a": 3.744, "b": 11.037, "c": 11.163}, "sites": [["Ca", "4c", 0, 0.1016, 0.25], ["V", "8f", 0, 0.203, 0.5962], ["O", "4c", 0, 0.7126, 0.25], ["O", "8f", 0, 0.0577, 0.6181], ["O", "8f", 0, 0.2389, 0.0749]], "relaxed_in": "r²SCAN+U (U = 1 eV on V)", "starting_structure": "a calculated one from the Alexandria database"}, "values": {"is_altermagnet": true, "largest_spin_moment_within_a_sphere_μB": 0.71, "wave_type": "d", "mean_splitting_in_the_top_1_eV_of_filled_states_eV": 0.003, "mean_splitting_in_the_bottom_1_eV_of_empty_states_eV": 0.004, "largest_splitting_in_those_filled_states_eV": 0.017, "is_clearly_below_other_sorts_of_order": false, "best_other_order_less_best_altermagnet_meV_per_magnetic_atom": 0.0}, "ground_state": {"method": "r²SCAN+U", "program": "dft", "energy_above_hull_meV_per_atom": 67, "magnetic_order": "antiferromagnetic"}, "notes_on_the_results": {"notes": ["In the calculated order, spins are parallel out to 3.03 Å, and opposed in all of the V–V pairs at 3.43 Å and in none at 3.74 Å. The real crystal's pattern can be another.", "It is an altermagnet, of d-wave type. No translation or inversion takes one spin's atoms to the other's, but a twofold rotation does. So the two spins' bands are split, with a sign that changes across two surfaces through Γ. Of the orders that were searched, the best that isn't an altermagnet lies within 0.5 meV per V of it, which is too close to rank. That compares the best order of each sort on the structure and k-points of the search's rougher runs, and so leaves out what each gains by relaxing. An order that alternates from cell to cell is no altermagnet. For each of the 5 distinct ways to double the cell, the one that is most like this order was also run, with no atom moved from this order's own relaxed structure. The lowest of those, which alternates across the (010) planes, lies within 0.5 meV per V of it, which is too close to rank. The energy that is given for the best other order counts the lowest of the doubled cells too.", "The splittings leave out spin–orbit coupling, and are between each band and the same band of the other spin at its k-point. The largest splitting found in the top 1 eV of the filled states is 0.017 eV, between −0.52 and −0.50 eV from the valence top, at a point near k = (0, 0.5, 0.33). Bands are paired in order of energy, which understates a splitting where they cross. Here k is in the reciprocal axes of the conventional cell.", "The remaining notes are on the crystal's structure and ground state.", "The crystal lies 67 meV per atom above another structure of this formula, one from the Materials Project in space group Pmmn."]}, "run_times": {"this_property": ["r²SCAN+U single point, 6 runs (spin-polarised): from 12 s (16 atoms, 96 k-points) to 45 s (32 atoms, 48 k-points) on 16 vCPUs (AMD EPYC), summing to 2.0 min."]}}